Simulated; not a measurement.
{"formula": "La12Pd5Sn", "space_group": "Immm", "property": "relaxed structure and formation energy", "method": {"name": "r²SCAN", "program": "dft", "known_error": "On alloys and other crystals with few anions or none in our tests, it missed measured formation enthalpies by 0.05 eV per atom and volumes by 1.5% on average. Its competing phases and elements may have used any of our builds. Put on one zero, their energies agreed within 0.13 meV per atom in nine of ten, but about one magnetic run in fifty ended in another state."}, "notes": ["A learned potential took the relaxation's first steps, and DFT finished it. No distortion of lower symmetry was looked for, except any that an order of spins or orbitals brings, so the crystal may be unstable against one.", "The values with spin–orbit coupling rest on a further run, with no atom moved. All the others leave it out.", "The hull is built from a list of measured and predicted phases of these elements, in the same method. Most of those were relaxed by a learned potential and then loosely by DFT, which in a few left the potential's cell as it was.", "In our tests the cohesive energies of 22 transition metals missed by 0.4 eV per atom on average, and a compound carries its elements' errors in proportion.", "The states at the Fermi level are averaged over about 0.1 eV.", "A label such as La1 counts that element's sites, in the structure's order.", "The formation energy is relative to double hcp La, fcc Pd (ferromagnetic in r²SCAN, unlike the real metal; the moments lower that metal by about 10 meV per Pd atom) and grey Sn.", "Our list of phases has no other structure of this formula, so none was compared.", "r²SCAN puts grey tin, the reference for Sn, about 0.1 eV per atom too far below white tin, the metal (against the real difference in Mehl et al., arXiv:2010.07168). So a metal's formation energy can be about 0.1 eV too high for each Sn atom, as our fit to measured intermetallics also finds, with a wide scatter. That changes its energy above the hull only where elemental Sn is a competing phase."], "structure": {"cell": {"a": 9.894, "b": 10.37, "c": 10.841}, "sites": [["La", "8l", 0, 0.186, 0.2112], ["La", "8m", 0.3031, 0, 0.3266], ["La", "8n", 0.297, 0.1792, 0], ["Pd", "2a", 0, 0, 0], ["Pd", "4g", 0, 0.358, 0], ["Pd", "4j", 0.5, 0, 0.1325], ["Sn", "2c", 0.5, 0.5, 0]], "relaxed_in": "r²SCAN", "before_relaxation": {"source": "a calculated one from the Alexandria database", "space_group": "Immm", "cell": {"a": 9.856, "b": 10.262, "c": 10.873}, "sites": [["La", "8l", 0, 0.1855, 0.2223], ["La", "8m", 0.3026, 0, 0.3274], ["La", "8n", 0.2901, 0.1787, 0], ["Pd", "2a", 0, 0, 0], ["Pd", "4g", 0, 0.3535, 0], ["Pd", "4j", 0.5, 0, 0.1316], ["Sn", "2c", 0.5, 0.5, 0]]}}, "values": {"formation_energy_eV_per_atom": -0.581, "energy_above_hull_meV_per_atom": 32, "cohesive_energy_eV_per_atom": 4.52, "band_gap_eV": 0.0, "states_at_fermi_level_per_eV_per_atom": 0.95, "unenhanced_sommerfeld_coefficient_mJ_per_K2_per_mol_of_atoms": 2.23, "density_g_per_cm3": 6.92, "volume_Å3_per_atom": 30.9, "magnetic_order": "none", "formation_energy_with_spin_orbit_eV_per_atom": -0.581, "band_gap_with_spin_orbit_eV": 0.0, "states_at_fermi_level_with_spin_orbit_per_eV_per_atom": 0.94, "dimensions_of_bonding": 3, "is_polar": false, "nearest_neighbours_Å": {"La–Pd": 2.87, "La–Sn": 3.54}, "neighbours": {"La1": "3 Pd (1 at 2.90, 1 at 2.99 and 1 at 3.67 Å, the nearest two 78° apart), 1 Sn at 3.68 Å and 9 La at 3.73 to 3.97 Å", "La2": "3 Pd (1 at 2.87 and 2 at 3.08 Å), 1 Sn at 3.54 Å and 10 La at 3.76 to 4.00 Å", "La3": "4 Pd (2 at 3.09 and 2 at 3.48 Å, the nearest two 55° apart), 10 La at 3.72 to 4.02 Å and 1 Sn at 3.89 Å", "Pd1": "8 La (4 at 2.99 and 4 at 3.48 Å)", "Pd2": "8 La (2 at 2.90, 4 at 3.08 and 2 at 3.48 Å) and 1 Pd at 2.94 Å", "Pd3": "8 La (2 at 2.87, 4 at 3.09 and 2 at 3.67 Å) and 1 Pd at 2.87 Å", "Sn": "12 La (4 at 3.54, 4 at 3.68 and 4 at 3.89 Å) [icosahedron]"}, "lowest_mixture_of_other_formulas": [{"formula": "La7Pd3", "space_group": "P6_3mc", "share_of_atoms": 0.694, "formation_energy_eV_per_atom": -0.534, "structure_is_from": "the Materials Project"}, {"formula": "La5PdSn2", "space_group": "Pbam", "share_of_atoms": 0.222, "formation_energy_eV_per_atom": -0.772, "structure_is_from": "Alexandria"}, {"formula": "LaPd", "space_group": "Cmcm", "share_of_atoms": 0.083, "formation_energy_eV_per_atom": -0.844, "structure_is_from": "the Materials Project"}], "energy_above_that_mixture_meV_per_atom": 32}, "notes_on_the_results": {"notes": ["The relaxed crystal is itself among the listed phases, one from Alexandria.", "No lower state came from starting with parallel or opposed spins."]}, "run_times": {"relaxation_and_ground_state": ["The learned potential PET-MAD, first guess at the structure, which DFT may not use (18 atoms): 11 s on 4 vCPUs (Intel Xeon).", "r²SCAN single point, 2 runs (18 atoms): 22 s (72 k-points, light settings) and 74 s (3×3×3 k-mesh, spin-polarised) on 4 vCPUs (Intel Xeon).", "r²SCAN single point, 19 runs (18 atoms): from 11 s to 72 s (both of those: 72 k-points, spin-polarised, light settings) on 16 vCPUs, summing to 11 min.", "r²SCAN relaxation (18 atoms, 72 k-points, 5 steps): 50 s on 16 vCPUs (Intel Xeon).", "r²SCAN single point with band energies (18 atoms, 96 k-points, bands at 90 k-points): 25 s on 16 vCPUs (AMD EPYC).", "r²SCAN single point with density of states (18 atoms, 32 k-points, 256-point k-mesh for the density of states): 23 s on 16 vCPUs (Intel Xeon).", "r²SCAN+SOC single point with density of states (18 atoms, 32 k-points, 256-point k-mesh for the density of states): 1.7 min on 16 vCPUs (Intel Xeon).", "Together these used 3.8 vCPU-hours."]}}